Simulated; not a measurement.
{"formula": "Mg2Al2Se5", "space_group": "P-3m1", "property": "point defect", "of": {"defect": "Se vacancy", "site": ["Se", "1a", 0, 0, 0]}, "method": {"name": "r²SCAN+rVV10 supercell at one k-point, searched from several starting structures in PBEsol, corrected for its size, and set against HSE06's band edges", "program": "VASP 6.6.1, with our DFT code for the band edges and the permittivity, and pydefect 0.10.1 for the correction", "known_error": "Seven anion vacancies' levels were 0.6 eV from measured ones on average; formation energies were 0.5 eV off for Schottky and Frenkel pairs, nearly all in halides, and a like calculation of neutral oxygen vacancies was 0.8 eV off."}, "notes": ["Charges from +2 to 0 were calculated, in a supercell of 63 atoms whose images lie 10.2 Å apart. There, at one mean-value k-point, away from Γ, VASP relaxed nine defect structures with PBEsol, and then, with r²SCAN+rVV10, the best at each charge that the defect held. A relaxation stops, often at its first step in the second functional, once it is predicted to gain under 4 meV more in the first or 8 meV in the second, and that gain is counted. One that runs out of steps may have up to 50 meV left. The size correction (after Kumagai and Oba) uses a static permittivity of 7.3 to 10.5 by axis. Of three sites it is on the one that is lowest at a charge of +2, by 0.63 and 2.93 eV in PBEsol. Its other charges were started only there, and on another site its levels may differ.", "The remaining notes are on the crystal's structure and ground state.", "The gap in r²SCAN+rVV10 is typically 20 to 30% too narrow, by our tests."], "caution": "Some of these results are doubtful; see the notes after them.", "structure": {"cell": {"a": 3.873, "c": 16.034}, "sites": [["Mg", "2d", "1/3", "2/3", 0.099], ["Al", "2d", "1/3", "2/3", 0.67], ["Se", "1a", 0, 0, 0], ["Se", "2d", "1/3", "2/3", 0.3956], ["Se", "2d", "1/3", "2/3", 0.8126]], "relaxed_in": "r²SCAN+rVV10", "starting_structure": "a calculated one from the Materials Project"}, "values": {"host_band_gap_eV": 2.13, "stable_charges": [2, 1], "further_charges_may_be_stable": true, "transition_levels": [{"charges": "+2/+1", "above_valence_band_eV": null, "below_conduction_band_eV": null}], "formation_energy_with_fermi_level_at_valence_band_top_eV": {"+2": -1.28, "+1": null}, "formation_energy_with_fermi_level_in_mid_gap_eV": 0.86, "growth_for_these_energies": {"favours_the_defect": "most", "chemical_potentials_from_elements_at_0_K_eV": {"Se": -1.71}, "in_equilibrium_with": ["the phases into which the crystal would decompose, in its place", "elemental Al", "solid MgSe from the Materials Project", "solid MgAl₂Se₄ (structure by analogy)"]}, "opposite_growth": {"chemical_potentials_from_elements_at_0_K_eV": {"Se": -0.07}, "in_equilibrium_with": ["the phases into which the crystal would decompose, in its place", "solid MgSe from the Materials Project", "solid MgSe₂ from the Materials Project"], "adds_to_formation_energy_eV": 1.64}}, "ground_state": {"method": "r²SCAN+rVV10", "program": "our DFT code", "energy_above_hull_meV_per_atom": 17, "magnetic_order": "none"}, "notes_on_the_results": {"notes": ["Aligned by the mean electrostatic potential, HSE06's valence-band top lies 0.30 eV below r²SCAN+rVV10's, and its conduction-band bottom 0.02 eV above r²SCAN+rVV10's, whose gap is 1.81 eV with the supercell's settings. Unless it is said below, a deep level stays put while those edges move, so its depth changes by that edge's shift.", "The level (+2/+1) isn't settled: at a charge of +1, the search for a trapped electron found only one that has at most a quarter of its orbital on any one atom, and whose depth this method can't give.", "At a charge of +2, its 6 nearest Mg (at first 2.74 Å away) move about 0.35 Å outwards. At a charge of 0, its 6 nearest Mg (at first 2.74 Å away) move about 0.05 Å inwards.", "These energies put the crystal 17 meV per atom above its competing phases of other formulas, which is within the functional's error, so it is taken as level with them, which narrows the chemical potentials' range or fixes them.", "No run was made at a negative charge, since the search stops where PBEsol shows no level of the defect's own for more electrons, so such a state isn't ruled out.", "These further numbers aren't settled. A state at a charge of +1 isn't counted, since a carrier might trap itself more deeply. If it is counted, then by r²SCAN+rVV10's own states, at +2, +1 and 0, (+2/+1) lies 0.23 eV below the conduction-band bottom, and (+1/0) lies 0.00 eV below the conduction-band bottom. At a charge of +1 the search for a trapped electron found one that is bound by 0.09 eV, but only 18% of it lies on its leading atom. The distortion that traps the electron costs 0.90 eV, so that its light would peak at 1.14 eV.", "With the Fermi level at the conduction-band bottom, Al on Se's site and a distant vacancy of Al together cost 1.1 eV less, so there this vacancy may turn into such a pair. A separate search, for the crystal's doping limits, found this defect lower, with a formation energy at the valence-band top of 3.85 eV at a charge of −1 and 5.51 eV at −2, though perhaps on another site. So a stable charge or a level may be missing or wrong here. Whether a charge more negative than +1 is stable isn't known, since that turns on an energy that this method can't give.", "These numbers aren't settled, and are only for information. With the Fermi level at the valence-band top, the formation energy came out at 0.72 eV or less at a charge of +1 and 2.76 eV at 0. A bound isn't a run's energy, but that of the next charge with a weakly bound carrier added.", "With the Fermi level less than 0.64 eV above the valence-band top its energy is below zero, so it would form until it had pushed the Fermi level back."]}, "run_times": {"this_property": ["Our DFT code, r²SCAN single point, 2 runs (9 atoms): 9 s (72 k-points) and 9 s (225 k-points) on 4 vCPUs (AMD EPYC).", "Our DFT code, r²SCAN single point with band energies, 2 runs (9 atoms, 72 k-points): 9 s (bands at 3 k-points) and 12 s (bands at 55 k-points) on 4 vCPUs (AMD EPYC).", "Our DFT code, HSE06 single point with band energies (9 atoms, 72 k-points, bands at 1 k-point): 37 s on 16 vCPUs (AMD EPYC).", "Our DFT code, r²SCAN single point with band energies (9 atoms, 144 k-points, bands at 4 k-points): 7 s on 4 vCPUs (AMD EPYC).", "Our DFT code, r²SCAN DFPT Γ-point phonons, permittivity and Born charges with their ground state (9 atoms, 98 k-points, 300-point k-mesh for the density and further k-points of its own for the field's response): 44 s on 16 vCPUs (AMD EPYC).", "pydefect, finite-size charge corrections, 11 runs: 2 to 5 s each on 4 vCPUs (AMD EPYC), summing to 34 s.", "Its runs, timed or not, include those on the perfect crystal, and any on an element, but not those behind its hull of competing phases."]}}